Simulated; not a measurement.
{"formula": "Mg2ScTaO6", "space_group": "R3", "property": "surface energy and band edges", "of": {"face": "(0 0 0 1)", "terminations": ["Sc, with 3 O at 0.89 Å beneath it as cut", "Mg, with 3 O at 0.87 Å beneath it as cut"]}, "method": {"name": "r²SCAN on a slab", "program": "dft"}, "notes": ["The cut breaks 12.8 Mg–O (2.17 Å) and 12.8 Sc–O (2.22 Å) bonds per nm², for the two new faces together.", "The slab's two sides differ, so its energy and stress are their means, and any pair of numbers is in the order of the terminations.", "The slab is bare and stoichiometric. A learned potential (PET-OMat) chose its cut.", "The values leave out spin–orbit coupling.", "The remaining notes are on the crystal's structure and ground state.", "In a wide-gap oxide of Ti, V, Nb, Ta, Mo or W, the gap in r²SCAN is typically 0 to 15% below the measured edge of absorption, by our tests.", "With spin–orbit coupling a gap in r²SCAN is usually too narrow, so it needn't be nearer the real one than the gap without."], "caution": "Some of these results are doubtful; see the notes after them.", "structure": {"cell": {"a": 5.201, "c": 14.052}, "sites": [["Mg", "3a", 0, 0, 0], ["Mg", "3a", 0, 0, 0.499], ["Sc", "3a", 0, 0, 0.7123], ["Ta", "3a", 0, 0, 0.2074], ["O", "9b", 0.0327, 0.3444, 0.2715], ["O", "9b", 0.0408, 0.6709, 0.7756]], "relaxed_in": "r²SCAN", "starting_structure": "a calculated one from the Alexandria database", "slab": {"atoms": 50, "thickness_A": 23.4, "surface_cell": {"a": 5.2, "b": 5.2, "gamma": 120.0}}}, "values": {"mean_surface_energy_J_per_m2": null, "ionisation_energy_eV": null, "electron_affinity_eV": null}, "ground_state": {"method": "r²SCAN", "program": "dft", "energy_above_hull_meV_per_atom": 15, "magnetic_order": "none"}, "notes_on_the_results": {"notes": ["Those differ slightly, which adds to the error of any difference between the runs, and can by itself fail a check.", "As cut, the slab has an electric field inside, from a polar cut or from charge that passes between its sides, and it wasn't relaxed. Another termination of this face needn't have one. Such a field tilts a slab's levels, and makes its energy depend on its thickness. So its figures are unreliable, and none is given as a value."], "on_the_method": {"known_error": "None applies, since it gives no value."}}, "run_times": {"this_property": ["The learned potential PET-OMat, first guess at the structure, which DFT may not use (10 atoms): 10 s on 4 vCPUs (AMD EPYC).", "The learned potential PET-OMat, screening and relaxations of candidate slabs, 6 runs (at most 128 atoms): from 1.7 min (1 face) to 9.6 min (14 faces) on 16 vCPUs (AMD EPYC), summing to 22 min.", "r²SCAN single point, 2 runs (50 atoms, cell with vacuum): 34 s (16 k-points) and 1.8 min (121 k-points) on 16 vCPUs (AMD EPYC).", "r²SCAN single point, 8 runs: from 9 s (10 atoms, 96 k-points) to 40 s (40 atoms, 6 k-points, cell with vacuum) on 4 vCPUs (Intel Xeon), summing to 2.2 min.", "r²SCAN single point, 19 runs: from 15 s (40 atoms, 12 k-points, cell with vacuum) to 5.9 min (100 atoms, 64 k-points, cell with vacuum) on 16 vCPUs, summing to 26 min.", "r²SCAN relaxation in a fixed cell, 2 runs (9 k-points, cell with vacuum): 17 s (40 atoms, 5 steps) and 41 s (60 atoms, 7 steps) on 16 vCPUs (AMD EPYC).", "r²SCAN single point with band energies (60 atoms, 12 k-points, bands at 29 k-points, cell with vacuum): 69 s on 16 vCPUs (Intel Xeon).", "r²SCAN single point with band energies (10 atoms, 4×4×4 k-mesh, bands at 1 k-point): 6 s on 4 vCPUs (Intel Xeon).", "HSE06 single point with band energies (10 atoms, 4×4×4 k-mesh, bands at 5 k-points): 14 s on 16 vCPUs (AMD EPYC).", "HSE06 single point (40 atoms, 6 k-points, cell with vacuum): 50 s on 16 vCPUs (AMD EPYC).", "Together these used 15 vCPU-hours.", "These runs were for 8 cuts of its faces together."]}}